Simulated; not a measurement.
{"formula": "SrAg2TeSe", "space_group": "P3m1", "property": "effective masses", "method": {"name": "r²SCAN+rVV10 without spin–orbit coupling or phonons, as the bare bands' conductivity masses, averaged over each edge's carriers at 300 K", "program": "The DFT code and BoltzTraP2 26.3.1", "known_error": "In our tests against HSE06 with spin–orbit coupling, r²SCAN's mean masses were 8% off for the electrons of 12 semiconductors and 13% off for the holes of nine, which were mostly too light."}, "notes": ["A carrier's mass is the harmonic mean over directions.", "The distance to the next band is the least at one k-point, among the states within 0.1 eV of the edge.", "Spin–orbit coupling on its heavy atoms can change the masses markedly.", "Spin–orbit coupling splits a degenerate valence top, and can make the holes' density-of-states mass lighter.", "The remaining notes are on the crystal's structure and ground state.", "r²SCAN+rVV10 puts Cu's and Ag's filled d levels too high, so such a compound's gap is typically 0.6 to 1.1 eV too narrow, and can close.", "With spin–orbit coupling a gap in r²SCAN+rVV10 is usually too narrow, so it needn't be nearer the real one than the gap without."], "values": {"electron_mass_mₑ": 0.16, "electron_masses_by_direction_mₑ": {"in the ab plane": 0.17, "along c": 0.15}, "electron_density_of_states_mass_mₑ": 0.15, "effective_density_of_conduction_states_at_300_K_per_cm3": 1.4e+18, "conduction_bottom_at": "Γ", "distance_to_the_next_conduction_band_eV": 1.76, "hole_mass_mₑ": 0.56, "hole_masses_by_direction_mₑ": {"in the ab plane": 0.44, "along c": 1.2}, "hole_density_of_states_mass_mₑ": 1.0, "effective_density_of_valence_states_at_300_K_per_cm3": 2.7e+19, "valence_top_at": "Γ", "distance_to_the_next_valence_band_eV": 0.0}, "structure": {"cell": {"a": 4.533, "c": 7.465}, "sites": [["Ag", "1a", 0, 0, 0], ["Ag", "1b", "1/3", "2/3", 0.2314], ["Sr", "1c", "2/3", "1/3", 0.6442], ["Te", "1a", 0, 0, 0.3792], ["Se", "1b", "1/3", "2/3", 0.8646]], "relaxed_in": "r²SCAN+rVV10", "starting_structure": "a calculated one from the Open Quantum Materials Database"}, "ground_state": {"method": "r²SCAN+rVV10", "program": "dft", "energy_above_hull_meV_per_atom": 82, "magnetic_order": "none"}, "notes_on_the_results": {"notes": ["Two bands meet at the valence top, to within 5 meV."]}, "run_times": {"this_property": ["r²SCAN+rVV10 single point with band energies, 4 runs (5 atoms, 240 k-points): from 17 s (bands at 1 k-point) to 44 s (bands at 206 k-points) on 4 vCPUs (Intel Xeon), summing to 2.0 min.", "r²SCAN+rVV10 single point with band energies, 3 runs (5 atoms, 240 k-points): from 11 s (bands at 234 k-points) to 20 s (bands at 320 k-points) on 16 vCPUs (Intel Xeon), summing to 48 s.", "BoltzTraP2, band interpolation and Boltzmann transport (5 atoms, 4 bands, 588 irreducible k-points): 23 s on 4 vCPUs (AMD EPYC).", "Together these used 23 vCPU-minutes."]}}